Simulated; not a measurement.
{"material": "amorphous SiO₂/largely crystalline HfO₂ with an oxide layer of 75% Nb and 25% Ta", "family": "dipole layers between amorphous silica and largely crystalline hafnia", "design": {"dopant": "Ta", "codopant": "Nb", "share": 75}, "added_cations_1e14_per_cm2": {"Nb": 5.44, "Ta": 1.81}, "method": "Learned potentials made this structure. NEP89 quenched the two films, and PET-MAD relaxed them, and then, with every mass set to 25 u, melted the middle of the stack at 5000 K, held it at 3200 K for 4.5 ps, cooled it to 1400 K in 9 ps and then to 100 K, and relaxed it. r²SCAN at 500 eV (PAW, Γ point, dipole correction) then relaxed it for up to 12 steps, towards 0.12 eV/Å. Atoms tagged 0 stayed where the potentials put them, and those tagged 2 moved as one body. The undoped stacks' and crystalline oxides' values were calculated beforehand in the DFT code, with the same PAW files. A threshold shift is the vacuum step of a blank, which is the same stack with a layer of HfO₂, less this stack's.", "check_against_measurements": "This method missed its check: for six elements, differences between mean shifts were 0.32 V off, where 0.25 was allowed and predicting no change gives 0.44. That supports a large change's direction, and not its size. The other quantities are unchecked. No measured shift was compared for Nb.", "limits": "There is no silicon channel, gate metal or fixed charge, and the layer was put at the interface by hand. The potentials have no explicit long-range electrostatics. PET-MAD's energies favour large dipoles more than r²SCAN's do, so it probably exaggerates differences between layers. The slab's free faces can set its gap. The melt's height is fixed by an assumed volume for each oxide, which the added thickness mostly repeats.", "note": "This is one small glass. Its step scatters from glass to glass by 0.6 to 1.2 V, depending on the layer, so only the mean of many is a prediction. A state's shares are as the DFT code divides it among the atoms, and another division would give other shares.", "zero_of_the_shifts": "The blank only adds HfO₂ to HfO₂, which should shift nothing, yet its vacuum step lies 0.26 ± 0.05 V from that of the stack with no layer, for an unknown cause. So the zero of these shifts is unsure by about that much, and those from the blank were mostly more negative than the measured ones.", "threshold_shift_of_all_cells_V": {"mean": -0.292, "standard_error": 0.065, "cells": 128, "mean_from_the_stack_with_no_layer": -0.027}, "r2SCAN": {"vacuum_step_hafnia_less_silica_eV": 1.455, "slab_gap_eV": 1.576, "highest_filled_state_shares": {"Si": 0.0, "O": 0.95, "Hf": 0.05, "Nb": 0.0, "Ta": 0.0}, "lowest_empty_state_shares": {"Si": 0.5, "O": 0.5, "Hf": 0.0, "Nb": 0.0, "Ta": 0.0}, "threshold_shift_V": -3.233, "largest_force_left_eV_per_angstrom": 0.34, "dopants": {"Nb": {"effective_coordination_number": 4.47, "oxygen_bond_angstrom": 1.906, "share_of_its_oxygens_on_Si": 0.25, "share_of_its_oxygens_on_Hf": 0.54}, "Ta": {"effective_coordination_number": 4.83, "oxygen_bond_angstrom": 1.913, "share_of_its_oxygens_on_Si": 0.1, "share_of_its_oxygens_on_Hf": 0.5}}, "Si_O_Si_bridges": 43, "oxygens_on_one_Si": 9, "O_O_bonds": 0}, "structure_from_the_learned_potentials": {"cell_angstrom": [10.5, 10.5, 30.0], "elements": "Si O O Si O O O O O O O O O O Si O O O O Si O Si O Si O O O Si O O Si O Si Si O O O O O Si O O Si Si Si Si Si O O O O O O Si Si O O O Si Si Si Si O O O O O O Si Si O O O O O Hf O O Hf Hf O O O Hf Hf O Hf O Hf O O Hf O O O O O O O O O O Hf Hf O Hf O Hf Hf Hf O O Hf O O O O O O O O Hf O O O O O O Hf O O Hf O Hf Hf O Hf O Hf Hf Hf O O O O Nb O O Ta O O Nb O O Ta O O O Nb O Nb Nb O O Nb O O O O O O O", "tags": "0110000011001011011111110101001001100110111010111110011011000011000001101222211212122212221112222212212111211111211122111211212112221111222121221111111111111111111111111111", "positions_angstrom": [[5.218, 5.362, 8.07], [1.286, 6.148, 11.464], [8.435, 3.666, 9.468], [4.324, 3.213, 6.181], [1.137, 1.319, 5.997], [6.629, 0.207, 6.2], [0.399, 10.289, 8.151], [4.559, 6.758, 7.511], [2.242, 4.105, 12.773], [3.605, 1.932, 12.77], [2.836, 3.386, 5.54], [2.194, 7.564, 6.727], [0.861, 8.152, 9.966], [7.838, 1.337, 8.317], [1.909, 3.56, 9.273], [9.52, 6.113, 10.109], [4.456, 1.588, 6.31], [9.05, 9.283, 9.849], [5.932, 0.423, 15.744], [8.566, 1.456, 12.393], [5.179, 5.306, 9.68], [4.359, 9.859, 9.517], [3.529, 0.33, 10.556], [4.878, 3.877, 10.403], [0.028, 6.51, 5.579], [9.511, 0.132, 12.087], [10.154, 7.907, 7.732], [0.095, 7.066, 10.922], [5.563, 3.87, 5.305], [4.366, 4.037, 7.604], [3.716, 3.497, 13.096], [4.326, 9.26, 6.359], [7.028, 4.199, 6.007], [9.541, 4.799, 9.189], [9.72, 7.927, 11.978], [3.38, 8.829, 8.723], [7.637, 2.713, 6.215], [5.395, 8.964, 10.366], [3.244, 3.506, 10.064], [1.472, 2.885, 6.276], [2.329, 10.196, 12.89], [7.368, 9.015, 12.009], [5.757, 8.965, 11.954], [0.607, 7.782, 6.409], [1.571, 5.566, 12.95], [0.201, 0.11, 6.53], [8.885, 9.252, 11.498], [2.701, 6.53, 13.586], [2.232, 2.758, 19.337], [0.128, 5.566, 13.684], [5.045, 10.285, 12.597], [1.792, 2.91, 7.867], [9.182, 0.542, 6.219], [1.853, 9.709, 14.383], [7.492, 2.32, 9.594], [9.522, 5.233, 7.628], [5.915, 2.825, 9.737], [10.442, 2.896, 15.084], [10.381, 8.952, 8.964], [7.81, 1.194, 6.715], [5.103, 0.162, 6.752], [3.623, 8.076, 7.298], [0.526, 4.139, 9.699], [7.74, 1.555, 10.972], [5.194, 0.178, 8.359], [0.514, 9.245, 5.695], [6.644, 5.122, 7.302], [0.252, 3.848, 5.803], [9.777, 5.136, 6.041], [3.609, 0.428, 12.214], [0.991, 5.641, 16.122], [8.309, 4.967, 5.319], [0.433, 1.833, 20.736], [5.585, 8.404, 22.87], [5.586, 5.685, 22.686], [2.088, 6.939, 24.267], [2.087, 5.686, 22.686], [7.702, 1.019, 13.669], [9.097, 5.935, 20.54], [5.583, 1.684, 24.259], [9.047, 9.828, 19.105], [3.833, 0.391, 24.624], [0.525, 9.809, 20.888], [7.334, 9.521, 23.156], [0.335, 4.276, 23.173], [2.082, 3.159, 22.877], [5.188, 0.918, 17.574], [7.332, 2.831, 24.693], [9.082, 1.684, 24.261], [9.085, 3.162, 22.88], [8.585, 8.095, 16.008], [0.236, 3.376, 19.358], [9.171, 2.074, 18.971], [7.334, 8.085, 24.689], [2.078, 0.435, 22.672], [9.089, 5.69, 22.692], [9.082, 0.437, 22.672], [2.087, 8.406, 22.869], [2.162, 7.622, 19.0], [0.332, 2.83, 24.695], [5.583, 0.433, 22.671], [4.161, 3.932, 14.576], [3.835, 4.274, 23.166], [2.261, 0.709, 20.388], [0.293, 4.587, 21.061], [5.575, 5.88, 20.629], [3.836, 8.087, 24.688], [2.103, 6.2, 20.621], [7.424, 3.157, 19.361], [10.291, 7.176, 15.424], [7.202, 9.677, 21.048], [3.286, 9.016, 14.94], [5.586, 6.937, 24.268], [3.977, 6.976, 20.676], [3.733, 4.515, 20.946], [3.798, 9.861, 21.067], [7.332, 0.389, 24.628], [3.838, 5.642, 24.64], [6.086, 10.014, 18.743], [0.725, 2.691, 17.4], [3.901, 1.922, 20.997], [3.836, 9.522, 23.152], [7.394, 4.494, 21.064], [8.988, 4.568, 19.059], [7.336, 5.642, 24.646], [0.965, 0.037, 18.347], [9.086, 8.408, 22.878], [7.442, 1.73, 20.79], [9.214, 0.734, 20.552], [5.585, 3.158, 22.874], [0.343, 5.643, 24.649], [2.082, 1.684, 24.26], [9.156, 7.35, 19.009], [5.482, 0.426, 20.6], [7.474, 8.581, 19.297], [7.224, 7.032, 20.616], [0.337, 9.524, 23.154], [0.33, 0.389, 24.629], [9.088, 6.941, 24.274], [0.276, 8.57, 19.199], [7.334, 4.276, 23.171], [9.217, 2.935, 12.627], [3.833, 2.831, 24.689], [0.34, 8.087, 24.688], [0.719, 8.587, 14.332], [4.496, 4.484, 16.433], [9.125, 0.659, 16.259], [8.726, 5.667, 15.411], [7.515, 1.427, 15.599], [1.53, 0.422, 15.402], [6.992, 2.169, 17.305], [4.126, 7.462, 14.431], [7.717, 3.241, 14.938], [6.217, 5.023, 16.403], [7.248, 6.794, 16.23], [0.349, 7.177, 20.814], [5.944, 7.45, 15.074], [5.594, 2.049, 19.286], [4.007, 3.22, 19.524], [5.668, 4.471, 19.16], [9.35, 3.978, 14.325], [0.408, 1.025, 16.866], [1.222, 5.294, 18.866], [6.632, 7.307, 17.885], [2.009, 6.329, 17.492], [3.608, 0.551, 18.748], [5.022, 7.73, 12.703], [0.665, 7.883, 17.1], [4.835, 4.038, 11.992], [3.677, 6.377, 16.016], [3.486, 5.023, 18.006], [4.265, 2.785, 17.206]]}, "structure_after_r2SCAN": {"cell_angstrom": [10.5, 10.5, 30.0], "elements": "Si O O Si O O O O O O O O O O Si O O O O Si O Si O Si O O O Si O O Si O Si Si O O O O O Si O O Si Si Si Si Si O O O O O O Si Si O O O Si Si Si Si O O O O O O Si Si O O O O O Hf O O Hf Hf O O O Hf Hf O Hf O Hf O O Hf O O O O O O O O O O Hf Hf O Hf O Hf Hf Hf O O Hf O O O O O O O O Hf O O O O O O Hf O O Hf O Hf Hf O Hf O Hf Hf Hf O O O O Nb O O Ta O O Nb O O Ta O O O Nb O Nb Nb O O Nb O O O O O O O", "tags": "0110000011001011011111110101001001100110111010111110011011000011000001101222211212122212221112222212212111211111211122111211212112221111222121221111111111111111111111111111", "positions_angstrom": [[5.218, 5.362, 8.07], [1.498, 6.187, 11.437], [8.47, 3.701, 9.444], [4.324, 3.213, 6.181], [1.137, 1.319, 5.997], [6.629, 0.207, 6.2], [0.399, 10.289, 8.151], [4.559, 6.758, 7.511], [2.443, 4.043, 12.639], [3.65, 1.785, 12.704], [2.836, 3.386, 5.54], [2.194, 7.564, 6.727], [0.92, 8.172, 9.919], [7.838, 1.337, 8.317], [1.949, 3.508, 9.297], [9.66, 6.118, 10.124], [4.456, 1.588, 6.31], [9.053, 9.222, 9.821], [6.686, -0.119, 15.725], [8.833, 1.435, 12.315], [5.209, 5.27, 9.675], [4.427, 9.793, 9.529], [3.592, 0.204, 10.586], [4.946, 3.817, 10.381], [0.028, 6.51, 5.579], [9.746, 0.117, 11.904], [10.154, 7.907, 7.732], [0.26, 7.065, 10.935], [5.563, 3.87, 5.305], [4.366, 4.037, 7.604], [3.842, 3.33, 13.057], [4.326, 9.26, 6.359], [7.028, 4.199, 6.007], [9.605, 4.808, 9.204], [9.88, 7.925, 11.977], [3.38, 8.829, 8.723], [7.637, 2.713, 6.215], [5.496, 8.883, 10.324], [3.322, 3.446, 10.008], [1.472, 2.885, 6.276], [2.556, 9.944, 12.972], [7.526, 9.031, 11.97], [5.929, 8.874, 11.917], [0.607, 7.782, 6.409], [1.897, 5.55, 12.896], [0.201, 0.11, 6.53], [9.03, 9.23, 11.479], [3.146, 6.358, 13.493], [3.063, 2.221, 19.27], [0.503, 5.533, 13.707], [5.2, 10.177, 12.559], [1.792, 2.91, 7.867], [9.182, 0.542, 6.219], [2.252, 9.362, 14.481], [7.562, 2.331, 9.599], [9.522, 5.233, 7.628], [5.982, 2.794, 9.678], [11.244, 2.823, 14.866], [10.381, 8.952, 8.964], [7.81, 1.194, 6.715], [5.103, 0.162, 6.752], [3.623, 8.076, 7.298], [0.574, 4.116, 9.692], [7.89, 1.606, 10.968], [5.194, 0.178, 8.359], [0.514, 9.245, 5.695], [6.644, 5.122, 7.302], [0.252, 3.848, 5.803], [9.777, 5.136, 6.041], [3.73, 0.265, 12.24], [1.476, 5.28, 16.158], [8.309, 4.967, 5.319], [1.234, 1.32, 20.699], [6.431, 7.839, 22.817], [6.432, 5.12, 22.633], [2.934, 6.374, 24.215], [2.933, 5.121, 22.633], [8.007, 0.914, 13.571], [9.917, 5.368, 20.514], [6.429, 1.119, 24.206], [9.874, 9.275, 19.006], [4.679, -0.174, 24.571], [1.312, 9.26, 20.898], [8.18, 8.956, 23.103], [1.181, 3.712, 23.121], [2.928, 2.594, 22.824], [5.984, 0.353, 17.558], [8.178, 2.266, 24.64], [9.928, 1.119, 24.209], [9.931, 2.597, 22.828], [9.06, 7.733, 16.227], [1.088, 2.851, 19.302], [10.112, 1.41, 18.746], [8.18, 7.52, 24.637], [2.924, -0.13, 22.62], [9.935, 5.125, 22.639], [9.928, -0.128, 22.62], [2.933, 7.841, 22.817], [2.95, 7.093, 18.945], [1.179, 2.265, 24.642], [6.429, -0.132, 22.619], [4.36, 3.617, 14.534], [4.681, 3.709, 23.113], [3.051, 0.16, 20.369], [1.147, 4.04, 20.999], [6.418, 5.336, 20.56], [4.682, 7.522, 24.636], [2.93, 5.642, 20.58], [8.243, 2.618, 19.265], [10.776, 6.858, 15.574], [8.071, 9.151, 20.965], [3.752, 8.718, 14.917], [6.432, 6.372, 24.216], [4.797, 6.4, 20.612], [4.572, 3.946, 20.893], [4.618, 9.288, 20.999], [8.178, -0.176, 24.576], [4.684, 5.077, 24.588], [6.893, 9.431, 18.686], [1.524, 2.184, 17.291], [4.729, 1.362, 20.991], [4.682, 8.957, 23.099], [8.213, 3.962, 20.988], [9.825, 3.961, 19.026], [8.182, 5.078, 24.593], [1.822, -0.447, 18.511], [9.932, 7.843, 22.825], [8.384, 1.242, 20.68], [10.064, 0.158, 20.506], [6.431, 2.593, 22.822], [1.189, 5.078, 24.596], [2.928, 1.119, 24.208], [9.965, 6.77, 18.98], [6.277, -0.176, 20.556], [8.288, 8.014, 19.238], [8.058, 6.501, 20.604], [1.183, 8.959, 23.101], [1.176, -0.176, 24.576], [9.934, 6.376, 24.221], [1.074, 8.019, 19.226], [8.181, 3.711, 23.118], [9.604, 2.838, 12.55], [4.679, 2.266, 24.637], [1.186, 7.522, 24.635], [1.141, 8.221, 14.381], [5.033, 3.945, 16.353], [9.817, 0.189, 16.054], [9.218, 5.356, 15.488], [8.216, 0.983, 15.558], [1.976, -0.028, 15.592], [7.771, 1.646, 17.298], [4.613, 7.172, 14.452], [8.491, 2.854, 15.094], [6.694, 4.631, 16.15], [7.716, 6.399, 16.252], [1.174, 6.62, 20.791], [6.428, 7.176, 15.104], [6.428, 1.459, 19.276], [4.844, 2.621, 19.526], [6.468, 3.878, 19.097], [9.929, 3.75, 14.316], [0.944, 0.527, 17.156], [2.005, 4.768, 18.807], [7.234, 6.65, 18.006], [2.67, 5.894, 17.424], [4.436, 0.056, 18.753], [5.405, 7.564, 12.676], [1.372, 7.533, 17.123], [4.982, 3.878, 11.965], [4.156, 6.032, 15.946], [4.217, 4.571, 17.904], [5.105, 2.249, 17.098]]}, "run_times": ["melt and quench of 2 cells with the learned potential PET-MAD, 64 runs (172 atoms): 2,526 to 6,703 s each on 4 vCPUs (AMD EPYC, Intel Xeon).", "r²SCAN relaxation, 128 runs (172 atoms): 105 to 1,336 s each on 16 vCPUs (AMD EPYC, Intel Xeon).", "HSE06 single point, 4 runs (172 atoms): 536 to 884 s each on 16 vCPUs (AMD EPYC)."]}